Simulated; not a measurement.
{"formula": "AgGaGeS4", "space_group": "I-4", "property": "band gap under pressure", "method": {"name": "r²SCAN, from cells of slightly less and more volume with the shape and atoms relaxed, at 0 K", "program": "dft", "known_error": "In our tests of r²SCAN on nine mostly stiff crystals without moments, the gap's dE/d ln V was on average 1.0 eV from the measured one and its dE/dP 7 meV per GPa, though a soft crystal's error per GPa can be many times that."}, "notes": ["The remaining notes are on the crystal's structure and ground state.", "r²SCAN puts Cu's and Ag's filled d levels too high, so such a compound's gap is typically 0.6 to 1.1 eV too narrow, and can close."], "caution": "Some of these results are doubtful; see the notes after them.", "structure": {"cell": {"a": 5.737, "c": 9.675}, "sites": [["Ag", "2a", 0, 0, 0], ["Ga", "2b", 0, 0, 0.5], ["Ge", "2c", 0, 0.5, 0.25], ["S", "8g", 0.2187, 0.2435, 0.3646]], "relaxed_in": "r²SCAN", "starting_structure": "a calculated one from the Alexandria database"}, "values": {"gap_slope_with_pressure_meV_per_GPa": 55.4, "gap_slope_with_log_volume_eV": -2.21, "least_direct_gap_slope_with_log_volume_eV": null, "hydrostatic_bulk_modulus_GPa": 39.8}, "ground_state": {"method": "r²SCAN", "program": "dft", "energy_above_hull_meV_per_atom": 0, "band_gap_eV": 2.32, "magnetic_order": "none"}, "notes_on_the_results": {"notes": ["With 2% less and more volume (steps of 0.02 in ln V), and the shape and atoms relaxed, the pressure changes by +0.83 and −0.76 GPa, which is a bulk modulus of 39.8 GPa. Each 1% of volume changes a by 0.41% and c by 0.17%.", "The r²SCAN gap changes by +41 meV when squeezed and by −48 meV when stretched, so dE/d ln V is −2.21 eV and dE/dP is 55.4 meV per GPa.", "The least direct gap changes by +64 meV when squeezed and by −73 meV when stretched. Those make no single slope. The squeezed side alone gives a dE/d ln V of −3.22 eV and the stretched side −3.64, and neither counts as a result.", "The remaining notes are on the crystal's structure and ground state.", "Learned potentials relaxed some other structures of this formula and put them higher, and DFT didn't calculate them, so one may still be lower."]}, "run_times": {"this_property": ["r²SCAN relaxation in a fixed cell, 5 runs (7 atoms, 245 k-points): from 7 s (1 step) to 11 s (3 steps) on 16 vCPUs (AMD EPYC), summing to 43 s.", "r²SCAN single point with band energies, 3 runs (7 atoms, 4×4×4 k-mesh, bands at 46 k-points): 14 to 19 s each on 4 vCPUs (AMD EPYC), summing to 50 s.", "Together these used 15 vCPU-minutes."]}}